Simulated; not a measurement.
{"formula": "PdRhO2", "space_group": "R-3m", "property": "phonon-limited electrical resistivity", "method": {"name": "Harmonic phonons and their coupling to the electrons by linear response in r²SCAN, without spin–orbit coupling, and then the Boltzmann equation, whose result our own script scales to the converged plasma energy", "program": "dft", "known_error": "In our tests it gave 0.35 to 1.6 times the measured resistivities of 37 compounds, and typically 0.85 times."}, "notes": ["The mesh of phonons stands for a supercell 12 Å wide. The electrons' smearing of 0.4 eV, with which the phonons were calculated, can hide a weak charge-density wave. For the sums over the Fermi surface, the phonons and their coupling were interpolated onto a much denser mesh.", "The resistivity that is given without an axis is the inverse of the conductivity's mean over directions, the mean free path is a mean too, and the plasma energy a root mean square.", "In our tests on 20 superconductors, λ in r²SCAN was typically 1.5 times the value inferred from experiment."], "values": {"resistivity_300K_microohm_cm": 13, "resistivity_by_axis_300K_microohm_cm": {"a": 9.0, "c": 2300}, "resistivity_rise_300K_percent_per_K": 0.36, "resistivity_77K_microohm_cm": 2.6, "resistivity_of_8nm_wire_along_best_of_three_axes_300K_microohm_cm": 16, "current_weighted_mean_free_path_300K_nm": 19, "drude_lifetime_300K_fs": 32, "electronic_thermal_conductivity_by_wiedemann_franz_300K_W_per_m_K": 54, "plasma_energy_eV": 3.4, "plasma_energy_by_axis_eV": {"a": 4.1, "c": 0.25}, "root_mean_square_fermi_speed_1e6_m_per_s": 0.6, "states_of_both_spins_at_fermi_level_per_eV_per_atom": 0.14, "electron_phonon_coupling_lambda": 0.12, "transport_electron_phonon_coupling": 0.14, "phonon_energy_below_which_half_of_the_transport_coupling_lies_meV": 12, "phonon_energy_below_which_half_of_the_resistivity_at_77K_lies_meV": 12}, "measured": ["Measured: resistivity 10 μΩ cm (in the basal plane, 300 K, ion-beam-patterned bar)."], "structure": {"cell": {"a": 3.036, "c": 18.087}, "sites": [["Pd", "3a", 0, 0, 0], ["Rh", "3b", 0, 0, 0.5], ["O", "6c", 0, 0, 0.1104]], "relaxed_in": "r²SCAN", "starting_structure": "a calculated one from the Materials Cloud three-dimensional crystals database, as copied in the data set Massive Atomic Diversity"}, "ground_state": {"method": "r²SCAN", "program": "dft", "energy_above_hull_meV_per_atom": 0, "magnetic_order": "none"}, "notes_on_the_results": {"notes": ["In μΩ cm, the resistivity is 1207 times the transport coupling, λ_tr, over the square of the plasma energy in eV, times 0.96 for how fully 300 K excites the phonons, and times 0.94 for the rest: the current favours the states that scatter least, and the bands change within kT of the Fermi level. The rise with temperature and the value at 77 K are by Ziman's formula, which at 77 K lay 10 to 80% above the full Boltzmann equation in our tests.", "The wire is a square one along a, the best of three directions at right angles, whose walls scatter every electron diffusely. Wires in other directions may differ: in our two tests on cubic metals, they gave up to 7% more in NiAl, and about twice as much in ReO₃.", "The mean free path isn't scaled to the converged plasma energy, and its convergence with the mesh for the Fermi surface wasn't checked. With an eighth of the points on the mesh for the Fermi surface, the resistivity comes out 8% lower, and changes by up to 8% along single directions, and the wire's differs by under 1%. That is usually mostly the coarser mesh's own error, and no error bar. The full mesh's density of states is within 3% of the converged one. The phonons' own mesh wasn't refined."]}, "run_times": {"this_property": ["r²SCAN single point (4 atoms, 256 k-points): 5 s on 4 vCPUs (AMD EPYC).", "r²SCAN relaxation (4 atoms, 800 k-points, 2 steps): 7 s on 4 vCPUs (AMD EPYC).", "r²SCAN relaxation (4 atoms, 5,324 k-points, 3 steps): 10 s on 16 vCPUs (AMD EPYC).", "r²SCAN DFPT electron–phonon coupling with its ground state, Boltzmann resistivity and Eliashberg equations (4 atoms, 864 k-points, 32-point q-mesh, 10,976-point fine k- and q-mesh): 66 min on 16 vCPUs (AMD EPYC).", "Together these used 18 vCPU-hours."]}}